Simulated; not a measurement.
{"formula": "AgZnCrF6", "space_group": "P-31c", "property": "Bader charges", "method": {"name": "r²SCAN+U (U = 1 eV on Cr), with Bader's analysis of the density", "program": "our DFT code", "known_error": "In our tests on over 100 crystals, our DFT code's and VASP's mean charges of an element differed by 0.01 e in the median, and by about 0.3 e at most, in perchlorates, where our DFT code's match a calculation with all the electrons."}, "notes": ["A Bader charge is not an oxidation state: in a salt it's usually smaller, and in an alloy it also counts how the atoms share the space.", "Our own script averages the atoms' charges, and gives any maximum of the density on a bond between two like atoms of a non-metal or metalloid to those atoms.", "The remaining notes are on the crystal's structure and ground state.", "In our tests on five chlorides and bromides, the gap in r²SCAN with a U was up to 1.5 eV too narrow. We have tested no fluoride, whose gap may be several eV too narrow.", "r²SCAN+U can choose the wrong magnetic order, or give one to a crystal that really has none."], "caution": "The crystal's structure or ground state is in some doubt; see the notes after the results.", "values": {"mean_charges_e": {"Ag": 0.85, "Zn": 1.52, "Cr": 2.05, "F": -0.74}, "mean_basin_volumes_Å3": {"Ag": 20.2, "Zn": 8.8, "Cr": 7.5, "F": 14.3}}, "structure": {"cell": {"a": 5.269, "c": 10.246}, "sites": [["Ag", "2b", 0, 0, 0], ["Zn", "2c", "1/3", "2/3", 0.25], ["Cr", "2d", "2/3", "1/3", 0.25], ["F", "12i", 0.0166, 0.3766, 0.647]], "relaxed_in": "r²SCAN+U (U = 1 eV on Cr)", "starting_structure": "a calculated one from the Alexandria database"}, "ground_state": {"method": "r²SCAN+U", "program": "our DFT code", "energy_above_hull_meV_per_atom": 23, "magnetic_order": "ferromagnetic", "kind_of_order_is_decided_in_this_method": false}, "notes_on_the_results": {"notes": ["The remaining notes are on the crystal's structure and ground state.", "The magnetic order is undecided, since the lowest states are too close to rank with confidence.", "The gap depends on the order: in r²SCAN+U and on the same k-points, another state, with opposed spins and no net moment, has a gap that is 0.10 eV wider."]}, "run_times": {"this_property": ["Our DFT code, r²SCAN+U single point with Bader charges (18 atoms, 196 k-points, spin-polarised): 21 s on 16 vCPUs (AMD EPYC)."]}}